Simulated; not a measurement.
{"formula": "PdGaSb", "space_group": "P4_2/mmc", "property": "optical response and colour of a metal", "method": {"name": "r²SCAN", "program": "dft", "known_error": "In our tests on 21 metals, its reflectance near 633 nm missed the measured one by 4 percentage points in the median, but by 19 to 28 in copper, TiN and AuAl₂, and in an earlier test by 38 in VN."}, "notes": ["The spectrum is that of independent particles, without local fields or spin–orbit coupling. The free electrons' damping isn't calculated, but taken as 0.1 eV. The transitions between bands are smeared by 0.1 eV, and their lifetimes, which would smooth peaks and dips, are left out.", "A reflectance is a flat surface's at normal incidence, and the colour is that of its mirror reflection in daylight. They and ε are means over polarisations. The film is free-standing and has that mean ε, and the sunlight is AM1.5G. The sphere is far smaller than the wavelength, and a value for a range is a mean over photon energy. The dip is the lowest clear local minimum from 390 to 750 nm, and its place is only rough.", "The lowest plasmon is taken as the first energy at which ε₁ rises through zero with an ε₂ under 2, or under 5 if that zero is sharp. The strongest peak of energy loss can lie far higher. Over 8 eV ε₁ often grazes zero, so the plasmon can be many eV wide, and another zero could have counted. Its energy hasn't been tested against measurement."], "values": {"unscreened_plasma_energy_of_free_electrons_eV": 6.08, "least_unscreened_plasma_energy_over_polarisations_eV": 5.47, "polarisation_of_plasmon_and_onset": "across c", "lowest_plasmon_eV": 14.32, "interband_onset_eV": null, "reflectance_percent": {"450 nm": 64, "550 nm": 59, "633 nm": 66, "650 nm": 67}, "permittivity_at_633_nm": {"ε1": -11, "ε2": 20}, "dip_in_reflectance": {"wavelength_nm": 520, "reflectance_percent": 58}, "interband_ε2": {"0.5 eV": 36, "0.75 eV": 36, "1 eV": 32, "1.25 eV": 28, "1.5 eV": 32, "2 eV": 19, "3 eV": 9.3, "5 eV": 8.0}, "plasmonic_quality_−ε1/ε2_at_633_nm": 0.54, "colour_CIELAB": {"L*": 82, "a*": 5, "b*": -2, "C*": 5}, "sunlight_absorbed_by_an_opaque_piece_percent": 33, "daylight_through_a_10_nm_film_percent": 23, "width_of_hyperbolic_range_eV": 0.0, "absorption_of_a_small_sphere_in_water_um2_per_um3": {"400 to 700 nm": 17, "700 to 1350 nm": 4.0}, "mean_interband_ε2_from_800_to_2500_nm": 32}, "structure": {"cell": {"a": 4.383, "c": 6.464}, "sites": [["Pd", "2c", 0, 0.5, 0], ["Ga", "2e", 0, 0, 0.25], ["Sb", "2f", 0.5, 0.5, 0.25]], "relaxed_in": "r²SCAN", "starting_structure": "a calculated one from the Alexandria database"}, "ground_state": {"method": "r²SCAN", "program": "dft", "energy_above_hull_meV_per_atom": 144, "magnetic_order": "none"}, "notes_on_the_results": {"notes": ["The free electrons' plasma energy is 6.08 eV (6.4 across c and 5.5 along c). The plasmon is given for light polarised across c, where the crystal conducts best. That polarisation's ε₁ first rises through zero at 3.71 eV, but with an ε₂ of 8.0 that is too damped to count as a plasmon. The lowest zero that is sharp, or has little loss, is the plasmon at 14.32 eV.", "Up to 8 eV, the mean ε₂ of the transitions between bands has a local peak of 9.1 at 4.2 eV. For light polarised across c, the ε₂ of the transitions between bands is already over 1 at 0.3 eV, the lowest energy that is looked at, so no onset is given. A clear window, in which it stays under 1 just above the plasmon, is looked for only where the plasmon lies under 5 eV.", "At 633 nm, depending on the polarisation, it reflects 65% across c and 68% along c, a contrast of 4 points by the unrounded values.", "The absorption of a small sphere of it in water has no strong, clear peak between 0.5 and 5 eV, but rises to 66 μm² per μm³ by 5 eV. The sphere's plasmon needs ε₁ near −3.5 and a small ε₂.", "From 0.90 eV to 1.57 eV, ε₁ is negative for one polarisation and positive for another, and that is the widest of several such stretches. But to count as hyperbolic it has to be larger in size than ε₂ in both, and no such range is 0.05 eV wide. Within that stretch it comes nearest at 1.28 eV, where ε is −18 + 26i across c and 9.9 + 37i along c."]}, "run_times": {"this_property": ["r²SCAN single point with independent-particle optics (6 atoms, 490 k-points, 245-point k-mesh for the optics, 94 bands, k·p interpolation between the k-points): 71 s on 4 vCPUs (Intel Xeon)."]}}